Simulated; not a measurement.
{"formula": "Co3InGe2", "space_group": "P6/mmm", "property": "electric field gradients and quadrupole couplings", "method": {"name": "r²SCAN", "program": "dft", "known_error": "In our tests on 74 crystals, none a known magnet or with a U, 83 quadrupole couplings lay typically 10% from the measured ones, but small ones can be far off, and in four salts with nearly degenerate d orbitals Fe's Mössbauer splittings were mostly 1.6 to 3 times too large."}, "notes": ["The gradients are for atoms at rest. Vzz is the tensor's principal value of largest size. A coupling is the size of eQVzz/h, for the isotope's tabulated quadrupole moment Q (Stone, IAEA, INDC(NDS)-0833, 2021).", "Spin–orbit coupling is left out, which can move the gradients at and beside In. In our tests it moved some heavy elements' by next to nothing, and Bi's in Bi₂Se₃ by over half.", "The remaining notes are on the crystal's structure and ground state.", "r²SCAN puts the magnetic metals Cr, Fe and Co too low in energy beside many of their compounds, so one that has been made can seem unstable, most of all where that element is among its competing phases.", "A non-collinear magnetic order, of which none was calculated, may be lower.", "r²SCAN can give a metal moments that are too large, or that the real one lacks, and can choose the wrong order."], "caution": "Some of these results are doubtful; see the notes after them.", "values": {"sites": {"Co": {"Vzz_1e21_V_per_m2": -5.02, "asymmetry": 0.97, "isotope": "59Co", "quadrupole_coupling_size_MHz": 51.0, "highest_NQR_line_MHz": 9.83}, "In": {"Vzz_1e21_V_per_m2": 40.2, "asymmetry": 0.07, "Vzz_axis": "along c", "isotope": "115In", "quadrupole_coupling_size_MHz": 751, "highest_NQR_line_MHz": 125}, "Ge": {"Vzz_1e21_V_per_m2": -14.6, "asymmetry": 0.05, "isotope": "73Ge", "quadrupole_coupling_size_MHz": 69.3, "highest_NQR_line_MHz": 11.5}}}, "structure": {"cell": {"a": 5.175, "c": 3.793}, "sites": [["Co", "3f", 0.5, 0, 0], ["In", "1a", 0, 0, 0], ["Ge", "2d", "1/3", "2/3", 0.5]], "relaxed_in": "r²SCAN", "starting_structure": "a calculated one, made by putting other elements into a structure from the Materials Project or the Crystallography Open Database and relaxing it with the learned potential PET-OMat"}, "ground_state": {"method": "r²SCAN", "program": "dft", "energy_above_hull_meV_per_atom": 12, "magnetic_order": "antiferromagnetic"}, "notes_on_the_results": {"notes": ["By Löwdin's projections, In's p orbital along the axis of Vzz holds 0.37 electrons, and the two across it 0.85 each on average. These counts move charge from anions to cations, so they compare only between sites with like neighbours, and to about 0.03 electron. In our tests such counts followed large changes of a gradient, but not always those of about 10%.", "At Co and Ge, a coarser mesh of k-points may change the gradient by up to a quarter, or by 0.04 × 10²¹ V/m² where it is small.", "The gradients are those of the magnetic state, whose order, uneven filling of the orbitals or slight distortion can give a site a gradient or an asymmetry that the structure's symmetry forbids. Where it makes a site's atoms differ, the largest is given. Vzz runs from −5.02 to −1.90 at Co. An NQR line leaves out the hyperfine field of that order, which would split it.", "Where the asymmetry is near 1, Vzz's sign and axis say little.", "The remaining notes are on the crystal's structure and ground state.", "In its magnetic order, a distortion strains the crystal by up to 1.0% and shifts atoms by up to 0.02 Å, which is averaged out in the structure that is given."]}, "run_times": {"this_property": ["r²SCAN single point with electric field gradients, 2 runs (12 atoms, spin-polarised): 31 s (480 k-points) and 65 s (1,120 k-points) on 16 vCPUs (AMD EPYC).", "r²SCAN single point (12 atoms, 480 k-points, spin-polarised): 44 s on 16 vCPUs (AMD EPYC).", "Together these used 37 vCPU-minutes."]}}